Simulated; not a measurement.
{"formula": "Pt15CuZn4", "space_group": "P4/mmm", "property": "plasma frequency and Fermi velocity", "method": {"name": "r²SCAN", "program": "The DFT code and BoltzTraP2 26.3.1", "known_error": "In our tests on 28 metals, its plasma frequencies missed the measured ones by 13% in the median and were mostly too high, most of all in the magnets Fe and FeSn, at 1.7 and 2.6 times the measured."}, "notes": ["The sums over the Fermi surface are at 300 K, without spin–orbit coupling. The plasma frequency is Drude's, unscreened. All electrons are taken to have one mean free path λ, which isn't calculated. Correlations that make electrons heavier are left out."], "caution": "Some of these results are doubtful; see the notes after them.", "values": {"plasma_frequency_eV": 5.56, "rms_fermi_velocity_1e5_m_per_s": 4.51, "resistivity_times_mean_free_path_1e-16_ohm_m2": 8.17, "lowest_plasma_frequency_eV": 5.35, "highest_plasma_frequency_eV": 5.67, "resistivity_times_mean_free_path_along_best_axis_1e-16_ohm_m2": 7.72, "resistivity_times_mean_free_path_along_worst_axis_1e-16_ohm_m2": 9.28}, "structure": {"cell": {"a": 3.892, "c": 19.412}, "sites": [["Pt", "1a", 0, 0, 0], ["Pt", "2e", 0, 0.5, 0.5], ["Pt", "2g", 0, 0, 0.1988], ["Pt", "2g", 0, 0, 0.3994], ["Pt", "4i", 0, 0.5, 0.0988], ["Pt", "4i", 0, 0.5, 0.2993], ["Cu", "1c", 0.5, 0.5, 0], ["Zn", "2h", 0.5, 0.5, 0.1993], ["Zn", "2h", 0.5, 0.5, 0.4]], "relaxed_in": "r²SCAN", "starting_structure": "a calculated one from the Alexandria database"}, "ground_state": {"method": "r²SCAN", "program": "dft", "energy_above_hull_meV_per_atom": 0, "magnetic_order": "none"}, "notes_on_the_results": {"notes": ["The plasma frequency is 5.67 eV in the ab plane and 5.35 along c, with a root mean square of 5.56. On their own k-mesh, these sums have 0.86 states per eV and atom at the Fermi level.", "The resistivity times λ is 7.72 × 10⁻¹⁶ Ω m² in the ab plane and 9.28 along c, with a harmonic mean of 8.17.", "A check of the slopes at some points suggests that the interpolation makes the plasma frequency about 3% too low."]}, "run_times": {"this_property": ["r²SCAN single point with band energies, 35 runs (20 atoms, 144 k-points): from 29 s (bands at 551 k-points) to 2.0 min (bands at 320 k-points) on 16 vCPUs, summing to 40 min.", "BoltzTraP2, band interpolation and Boltzmann transport, 5 runs (20 atoms): from 4 s (14 bands, 44 irreducible k-points) to 20 s (15 bands, 1,224 irreducible k-points) on 4 vCPUs (AMD EPYC), summing to 46 s.", "BoltzTraP2, band interpolation and Boltzmann transport, 2 runs (20 atoms, 15 bands): 56 s (3,250 irreducible k-points) and 5.9 min (8,820 irreducible k-points) on 32 vCPUs.", "Together these used 15 vCPU-hours."]}}